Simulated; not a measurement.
{"formula": "Cd(H2PO3)2·H2O", "space_group": "P-1", "property": "refractive index and optical absorption", "method": {"name": "r²SCAN+rVV10 by independent particles, moved to HSE06's gap, without excitons, local fields, phonons or spin–orbit coupling", "program": "dft", "known_error": "In our tests on 54 crystals with direct gaps over 1.2 eV, it missed the refractive index measured below the gap by 3% on average, while Abbe numbers were about a quarter too high, and absorption near the edge was often only half the measured."}, "notes": ["Local fields would lower the index and the absorption most for light polarised perpendicular to its layers. In our tests on four layered semiconductors, that index less the one within the layers was 0.2 to 0.6 too high, so a large birefringence may be half the real one, and a small one many times too small or of the wrong sign.", "The onsets share the error of HSE06's gap. In our tests on 19 crystals other than halides to which it gave over 6 eV, HSE06 missed the measured gap, mostly an edge of absorption, by 0.65 eV on average, and was usually too narrow.", "Coordinates of k are in the reciprocal axes of the conventional cell.", "The remaining notes are on the crystal's structure and ground state.", "The gap in r²SCAN+rVV10 is typically 20 to 30% too narrow, by our tests."], "values": {"refractive_index_at_long_wavelengths": 1.6, "electronic_permittivity": 2.56, "refractive_index_at_589_nm": 1.61, "refractive_index_at_589_nm_by_polarisation": {"nearly perpendicular to the ac plane": 1.59, "at 42° from c": 1.61, "at 23° from a": 1.65}, "birefringence_at_long_wavelengths": 0.06, "birefringence_at_589_nm": 0.06, "abbe_number": 69, "onset_of_direct_absorption_at_1_per_μm_eV": 7.19, "onset_above_band_gap_eV": 0.2, "onset_of_direct_absorption_at_10_per_μm_eV": 7.62, "direct_absorption_at_589_nm_per_μm": 0, "efficiency_of_an_ideal_solar_cell_0.5_μm_thick_by_direct_absorption_percent": 0.0}, "structure": {"cell": {"a": 6.739, "b": 7.369, "c": 7.902, "alpha": 113.59, "beta": 111, "gamma": 94.9}, "sites": [["Cd", "2i", 0.0706, 0.2651, 0.3712], ["H", "2i", 0.1368, 0.8435, 0.0646], ["H", "2i", 0.1357, 0.4377, 0.9404], ["H", "2i", 0.31, 0.7698, 0.9758], ["H", "2i", 0.3714, 0.9501, 0.5994], ["H", "2i", 0.3944, 0.2551, 0.1264], ["H", "2i", 0.4841, 0.3104, 0.6987], ["P", "2i", 0.188, 0.2582, 0.8401], ["P", "2i", 0.3888, 0.7477, 0.5311], ["O", "2i", -0.0018, 0.0799, 0.7678], ["O", "2i", 0.1577, 0.7758, 0.9397], ["O", "2i", 0.1908, 0.6217, 0.5213], ["O", "2i", 0.2508, 0.2716, 0.6788], ["O", "2i", 0.3686, 0.6744, 0.3094], ["O", "2i", 0.3888, 0.2529, 0.3262], ["O", "2i", 0.4083, 0.2571, 0.0043]], "relaxed_in": "r²SCAN+rVV10", "starting_structure": "a measured one from the Crystallography Open Database"}, "ground_state": {"method": "r²SCAN+rVV10", "program": "dft", "energy_above_hull_meV_per_atom": 9, "magnetic_order": "none"}, "notes_on_the_results": {"notes": ["Every transition is moved up by 1.21 eV, which makes the least direct gap 7.02 eV, as in HSE06. The band gap in HSE06 is 6.98 eV, and without phonons nothing is absorbed between the two.", "The transition across r²SCAN+rVV10's least direct gap, at a point near k = (0.06, −0.29, 0.22), is weak: its Kane energy 2|p|²/m is 0.07 eV, as a mean over polarisations. The first transition at that point whose mean Kane energy is 1 eV or more lies 0.56 eV higher.", "Some polarisation reaches 1 per μm at 7.15 eV, and at 7.37 eV all of them do, a spread of 0.23 eV. The first polarisation lies at 50° from c and the last at 38° from b, 89° apart.", "Up to 14 eV, the mean ε₂, smoothed, has peaks of 1.2 at 8.3 eV and 2.8 at 11.1 eV."]}, "run_times": {"this_property": ["HSE06 single point with band energies (32 atoms, 3×3×3 k-mesh, bands at 10 k-points): 37 s on 16 vCPUs (AMD EPYC).", "r²SCAN+rVV10 single point with independent-particle optics, 2 runs (32 atoms, 64 k-points): 24 s (1 k-point for the optics, 57 empty bands) and 3.9 min (83 empty bands) on 16 vCPUs (AMD EPYC).", "Together these used 78 vCPU-minutes."]}}